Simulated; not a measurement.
{"formula": "KScSiSe4", "space_group": "P2_1/m", "property": "spin–orbit splittings at the band edges", "method": {"name": "r²SCAN with spin–orbit coupling", "program": "dft", "known_error": "In our tests on 11 semiconductors with no atom heavier than tellurium, r²SCAN's split-off energies were typically 5% under the measured ones (in Carrier and Wei, arXiv:cond-mat/0403409), while its gaps are usually too narrow, and its spin splittings have had only one test against measurement (Sakano et al., arXiv:1205.3005)."}, "notes": ["The bands, and so the gap, were made self-consistent with spin–orbit coupling, with no atom moved.", "The crystal has an inversion, which with time reversal keeps every level twofold, so no band's spins are split.", "Coordinates of k are in the reciprocal axes of the conventional cell.", "The remaining notes are on the crystal's structure and ground state.", "The gap in r²SCAN+rVV10 is typically 20 to 30% too narrow, by our tests."], "structure": {"cell": {"a": 6.406, "b": 6.86, "c": 8.772, "beta": 108.33}, "sites": [["K", "2e", 0.2374, 0.25, 0.054], ["Sc", "2e", 0.2243, 0.25, 0.5513], ["Si", "2e", 0.7717, 0.25, 0.6658], ["Se", "2e", 0.5439, 0.25, 0.4138], ["Se", "2e", 0.5721, 0.25, 0.8339], ["Se", "4f", 0.0129, 0.5039, 0.7051]], "relaxed_in": "r²SCAN+rVV10", "starting_structure": "a calculated one from the Alexandria database"}, "values": {"r²SCAN_gap_without_the_coupling_eV": 1.69, "r²SCAN_gap_with_the_coupling_eV": 1.67, "valence_top_at": "Γ", "conduction_bottom_at": "zone-boundary point k = (0.5, 0, −0.5)", "valence_spin_splitting_meV": 0, "valence_spin_splitting_coefficient_α_eV_Å": 0, "conduction_spin_splitting_meV": 0, "conduction_spin_splitting_coefficient_α_eV_Å": 0}, "ground_state": {"method": "r²SCAN+rVV10", "program": "dft", "energy_above_hull_meV_per_atom": 31, "magnetic_order": "none"}, "notes_on_the_results": {"notes": ["Without the coupling, neither edge is a threefold level that lies clear of the other bands, so no split-off energy is given."]}, "run_times": {"this_property": ["r²SCAN single point (14 atoms, 24 k-points): 14 s on 4 vCPUs (Intel Xeon).", "r²SCAN single point (14 atoms, 120 k-points): 12 s on 16 vCPUs (Intel Xeon).", "r²SCAN single point with band energies, 2 runs (14 atoms, 24 k-points): 11 s (bands at 49 k-points) and 17 s (bands at 84 k-points) on 16 vCPUs (Intel Xeon).", "r²SCAN single point with band energies (14 atoms, 24 k-points, bands at 20 k-points): 19 s on 4 vCPUs (Intel Xeon).", "r²SCAN+SOC single point with band energies (14 atoms, 24 k-points, with a search for the band edges over many further k-points): 31 s on 16 vCPUs (Intel Xeon).", "Together these used 21 vCPU-minutes."]}}